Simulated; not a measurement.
{"formula": "Pr2Pt2In", "space_group": "P4/mbm", "property": "relaxed structure and formation energy", "method": {"name": "r²SCAN", "program": "our DFT code", "known_error": "On compounds of trivalent lanthanides with 4f in the core in our tests, it missed measured volumes by 1.5% and five formation enthalpies by 0.1 eV per atom on average. Its competing phases and elements may have used one too. Put on one zero, their energies agreed within 0.13 meV per atom in nine of ten, but about one magnetic run in fifty ended in another state."}, "notes": ["A learned potential took the relaxation's first steps, and DFT finished it. No distortion of lower symmetry was looked for, except any that an order of spins or orbitals brings, so the crystal may be unstable against one.", "The values with spin–orbit coupling rest on a further run, with no atom moved. All the others leave it out. In our tests on six compounds, our DFT code and VASP differed by 0.01 eV per atom on average in the coupling's effect on the formation energy. The coupling's change in the states at the Fermi level is from a coarse mesh of k-points, which in our tests left it up to 0.06 per eV per atom off.", "The hull is built from a list of measured and predicted phases of these elements, in the same method. Most of those were relaxed by a learned potential and then loosely by DFT, which in a few left the potential's cell as it was.", "The states at the Fermi level are averaged over about 0.1 eV.", "The formation energy is relative to double hcp Pr, fcc Pt and tetragonal In.", "Our list of phases has no other structure of this formula, so none was compared.", "Pr is calculated as trivalent, with its 4f electrons held in the core, so their moment and levels are left out. Its PAW file is pslibrary's, regenerated with an added f projector that was set by agreement with VASP.", "Holding 4f in the core leaves false steps in formation energy from one lanthanide to the next. The energy above the hull mostly cancels these steps. A frozen 4f shell overstates the lanthanides' contraction. In our r²SCAN tests against measured cells, insulators' volumes were typically 2% too large with Pr or Nd and 1 to 2% too small with Dy to Tm, against 0.5% too large with Y, La or Lu.", "Its values with spin–orbit coupling are our DFT code's without it, plus the changes that VASP finds in r²SCAN, since our DFT code can't add it with our PAW files that hold 4f electrons in the core."], "values": {"formation_energy_eV_per_atom": -1.091, "energy_above_hull_meV_per_atom": 33, "band_gap_eV": 0.0, "states_at_fermi_level_per_eV_per_atom": 0.61, "unenhanced_sommerfeld_coefficient_mJ_per_K2_per_mol_of_atoms": 1.45, "density_g_per_cm3": 10.78, "volume_Å3_per_atom": 24.23, "magnetic_order_without_4f_moments": "none", "formation_energy_with_spin_orbit_eV_per_atom": -1.074, "band_gap_with_spin_orbit_eV": 0.0, "states_at_fermi_level_with_spin_orbit_per_eV_per_atom": 0.63, "dimensions_of_bonding": 3, "is_polar": false, "nearest_neighbours_Å": {"Pt–Pt": 2.86, "Pr–Pt": 2.95, "Pt–In": 3.1}, "neighbours": {"Pr": "6 Pt (2 at 2.95 and 4 at 3.10 Å), 4 In at 3.51 Å and 3 Pr (1 at 3.87 and 2 at 3.90 Å)", "Pt": "1 Pt at 2.86 Å, 6 Pr (2 at 2.95 and 4 at 3.10 Å) and 2 In at 3.10 Å", "In": "4 Pt at 3.10 Å and 8 Pr at 3.51 Å"}, "shortest_distances_of_other_pairs_Å": {"In–In": 3.9}, "lowest_mixture_of_other_formulas": [{"formula": "PrPtIn", "space_group": "P-62m", "share_of_atoms": 0.6, "formation_energy_eV_per_atom": -1.067, "structure_is_from": "the Materials Project"}, {"formula": "PrPt", "space_group": "Pnma", "share_of_atoms": 0.4, "formation_energy_eV_per_atom": -1.211, "structure_is_from": "the Materials Project"}], "energy_above_that_mixture_meV_per_atom": 33}, "structure": {"cell": {"a": 7.877, "c": 3.905}, "sites": [["Pr", "4g", 0.1735, 0.6735, 0], ["Pt", "4h", 0.3718, 0.8718, 0.5], ["In", "2b", 0, 0, 0.5]], "relaxed_in": "r²SCAN", "before_relaxation": {"source": "a calculated one from the Open Quantum Materials Database", "space_group": "P4/mbm", "cell": {"a": 7.891, "c": 3.9}, "sites": [["Pr", "4g", 0.173, 0.673, 0], ["Pt", "4h", 0.3711, 0.8711, 0.5], ["In", "2b", 0, 0, 0.5]]}}, "notes_on_the_results": {"notes": ["The relaxed crystal is itself among the listed phases, one built by analogy with a form of Pr₂Pd₂In.", "No lower state came from starting with parallel or opposed spins."]}, "run_times": {"relaxation_and_ground_state": ["The learned potential PET-OMat, first guess at the structure, which DFT may not use (10 atoms): 9 s on 4 vCPUs (Intel Xeon).", "Our DFT code, r²SCAN single point, 9 runs (10 atoms): from 9 s (160 k-points, light settings) to 47 s (160 k-points, spin-polarised, light settings) on 4 vCPUs (AMD EPYC), summing to 3.2 min.", "Our DFT code, r²SCAN single point, 3 runs (20 atoms, 96 k-points, spin-polarised, light settings): 14 to 28 s each on 16 vCPUs (AMD EPYC), summing to 59 s.", "Our DFT code, r²SCAN relaxation, 2 runs (10 atoms, 4 steps): 10 s (160 k-points) and 14 s (400 k-points) on 16 vCPUs (AMD EPYC).", "Our DFT code, r²SCAN single point with band energies (10 atoms, 180 k-points, bands at 118 k-points): 11 s on 16 vCPUs (AMD EPYC)."]}}